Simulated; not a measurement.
{"formula": "Mg2VN3", "space_group": "Cmc2_1", "property": "spontaneous polarisation and its reversal", "method": {"name": "r²SCAN, by the Berry phase along a path from a relaxed non-polar structure, at 0 K", "program": "The DFT code, with our own scripts for that structure, the path, the branch and the barrier", "known_error": "In our tests on 22 ferroelectric phases, the polarisation at 0 K was typically 28% from the one measured at finite temperature and usually too high, by half or more in all five with barriers under 5 meV per atom. At worst it was 6.6 times the measured one in SrBi₂Ta₂O₉ and 3.5 times in Sn₂P₂S₆, or 1.9 and 2.3 times other published values, which we took up only after seeing those misses. No measurement tests the barrier or the field."}, "notes": ["The polarisation is the change from the reference, a non-polar structure halfway to the reversed crystal, on the one branch that the Berry phase follows over 7 points of a path from there to the crystal, which are interpolated and not relaxed. It is the charge that this route carries, and one that moves other atoms, or turns whole molecules, can give another size or the opposite sign.", "The reference was relaxed with its symmetry held, and is given with its own axes, origin and order of sites.", "The shifts of the crystal's sites run from the reference to the crystal, and are measured from the mean of the N atoms.", "The reference is the top of the path. Another route could be easier.", "The ideal field comes from the path's steepest slope of the energy against the polarisation, with the whole crystal turning over at once. Real crystals switch at far lower fields, by moving the walls between domains, if they don't break down first.", "The search went on to far references, which take a large shear, or a shift of over 1.2 Å for some atom or 0.56 Å as a root mean square.", "Of five far references that were found, DFT was given only the two that a learned potential, PET-OMat, chose after relaxing each itself. No value here is the potential's.", "The remaining notes are on the crystal's structure and ground state.", "The gap in r²SCAN is typically 20 to 30% too narrow, by our tests."], "structure": {"cell": {"a": 9.849, "b": 5.788, "c": 5.05}, "sites": [["Mg", "8b", 0.1648, 0.1661, 0], ["V", "4a", 0, 0.3361, 0.4943], ["N", "4a", 0, 0.3641, 0.1296], ["N", "8b", 0.1484, 0.1839, 0.5824]], "relaxed_in": "r²SCAN", "starting_structure": "a calculated one from the Materials Project"}, "values": {"spontaneous_polarisation_μC_per_cm2": 99.9, "switching_barrier_upper_bound_meV_per_atom": 36.1, "polar_well_depth_upper_bound_meV_per_atom": 36.1, "ideal_switching_field_upper_bound_MV_per_cm": 13.6, "its_components_along_the_axes_μC_per_cm2": {"c": -99.9}, "quanta_between_branches_μC_per_cm2": {"c": 56.2}, "shifts_along_the_polarisation_Å": {"Mg": 0.5, "V": 0.52, "N1": -0.16, "N2": 0.08}, "reference_band_gap_eV": 0.87, "reference_energy_above_the_crystal_meV_per_atom": 36.1, "reference_structure": {"space_group": "Cmcm", "cell": {"a": 10.271, "b": 6.103, "c": 4.276}, "sites": [["Mg", "8g", 0.1656, 0.1641, 0.25], ["V", "4c", 0, 0.6655, 0.25], ["N", "4c", 0, 0.3628, 0.25], ["N", "8g", 0.1489, 0.8172, 0.25]]}}, "ground_state": {"method": "r²SCAN", "program": "dft", "energy_above_hull_meV_per_atom": 0, "magnetic_order": "none"}, "notes_on_the_results": {"notes": ["The path has a gap at every point that was calculated.", "A far one, in space group P2/m, lies 970 meV per atom above the crystal. It gives no polarisation, since it has no gap, or one under 0.15 eV, in r²SCAN (whose gaps are usually too narrow)."]}, "run_times": {"this_property": ["r²SCAN relaxation, 2 runs (12 atoms, 72 k-points): 19 s (8 steps) and 49 s (24 steps) on 4 vCPUs.", "r²SCAN relaxation, 5 runs (12 atoms): from 6 s (175 k-points, 2 steps) to 17 s (528 k-points, 5 steps) on 16 vCPUs (AMD EPYC), summing to 65 s.", "r²SCAN single point, 2 runs (12 atoms): 13 s (300 k-points) and 22 s (528 k-points) on 4 vCPUs (AMD EPYC).", "r²SCAN single point (12 atoms, 588 k-points): 11 s on 16 vCPUs (AMD EPYC).", "r²SCAN single point with band energies (12 atoms, 150 k-points, bands at 167 k-points): 6 s on 16 vCPUs (AMD EPYC).", "r²SCAN single point with band energies (12 atoms, 150 k-points, bands at 24 k-points): 20 s on 4 vCPUs (AMD EPYC).", "r²SCAN single point with Berry-phase polarisation, 7 runs (12 atoms, 441 k-points): 78 s to 1.9 min each on 4 vCPUs (AMD EPYC), summing to 12 min.", "The learned potential PET-OMat, screening of polarisation-switching paths (12 atoms, 5 paths): 19 s on 4 vCPUs (Intel Xeon).", "Together these used 80 vCPU-minutes."]}}